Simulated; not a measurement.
{"formula": "Ca3Cu4Ge4", "space_group": "Immm", "property": "orbital make-up of the electronic states", "method": {"name": "r²SCAN, with Löwdin's projections of the states", "program": "our DFT code", "known_error": "In our tests on 61 crystals, our DFT code and VASP agreed within 0.05 eV on a centre and 1 point on a share nine times in ten, but another choice of orbitals often changes a share by 10 to 60% of itself, and typically moves a centre by 0.1 eV, or by 0.3 for an early metal's d and 0.7 for a metal's p."}, "notes": ["Our DFT code projects the states on free atoms' orbitals, made orthogonal by Löwdin's method, and our own script averages over energy, so counts and shares are approximate.", "A shell's centre is the mean energy of the middle 80% of its filled states, over all its element's atoms, and its marks are the means around their 10% and 90% points. Its count includes its share of the bonds, so a formally empty shell has one too.", "Energies are from the Fermi level, and states are counted down to −12 eV, or −17 for Ge 4s and Ge 4p. A shell may have gaps between its marks, so its centre is a mean and needn't be a level. Weight in a distant band can pull a mark far out, and the centre too.", "Densities of states are of both spins, and are converged to about 5%, except beside narrow peaks and in dips. Those at the Fermi level are averaged over about 0.1 eV, so beside a steep edge they take in its tail.", "The rest of the states lies in shells that aren't named, such as most elements' outer s, or in no orbital, as between the atoms. Most metals' empty p shells aren't projected on, so their neighbours' counts and shares take in part of that weight.", "The empty d shell of Ca is projected on for the shares, and not for the counts.", "The d shell of Ca is wide enough to take in part of the neighbours' states, so its weight at the Fermi level can be too high."], "values": {"filled_shells": {"Cu 3d": {"electrons_per_atom": 9.7, "centre_eV": -3.29, "lower_mark_eV": -4.1, "upper_mark_eV": -2.4}, "Ge 4s": {"electrons_per_atom": 1.6, "centre_eV": -8.65, "lower_mark_eV": -10.2, "upper_mark_eV": -3.4}, "Ge 4p": {"electrons_per_atom": 3.7, "centre_eV": -2.61, "lower_mark_eV": -5.2, "upper_mark_eV": -0.5}}, "states_at_the_fermi_level_per_eV_per_atom": 0.38, "mean_states_per_eV_per_atom_in_ranges_from_the_fermi_level": {"−1.5 to 0 eV": 0.48, "−0.3 to 0 eV": 0.39, "0 to 0.3 eV": 0.39, "0 to 1.5 eV": 0.3}, "shares_at_the_fermi_level_percent": {"Ge 4p": 51, "Ca 3d": 22, "Cu 3d": 13, "Ge 4s": 2, "the rest": 11}, "states_at_the_fermi_level_per_eV_per_atom_of_its_element": {"Ca 3d": 0.31, "Cu 3d": 0.14, "Ge 4s": 0.025, "Ge 4p": 0.53}}, "structure": {"cell": {"a": 4.163, "b": 4.166, "c": 24.128}, "sites": [["Ca", "2a", 0, 0, 0], ["Ca", "4j", 0.5, 0, 0.1506], ["Cu", "4i", 0, 0, 0.2498], ["Cu", "4j", 0.5, 0, 0.4026], ["Ge", "4i", 0, 0, 0.4489], ["Ge", "4j", 0.5, 0, 0.3038]], "relaxed_in": "r²SCAN", "starting_structure": "a calculated one from the Alexandria database"}, "ground_state": {"method": "r²SCAN", "program": "our DFT code", "energy_above_hull_meV_per_atom": 7, "magnetic_order": "none"}, "notes_on_the_results": {"notes": ["Within 1.5 eV of the Fermi level the density of states, per eV and atom and averaged over about 0.1 eV, is highest (0.58) at −0.60 eV. Within 1.5 eV of the Fermi level it is lowest (0.22) at +1.05 eV."]}, "run_times": {"this_property": ["Our DFT code, r²SCAN single point with density of states, 2 runs (11 atoms, 9×9×9 k-mesh, 16×16×16 k-mesh for the density of states): 66 s each on 16 vCPUs (AMD EPYC).", "Of these, the runs added for the analysis of the shells (methods run: r²SCAN) used 18 vCPU-minutes.", "Of these, the runs added for the analysis of the Fermi level (methods run: r²SCAN) used 18 vCPU-minutes.", "A calculation may also rest on runs that weren't added for it."]}}